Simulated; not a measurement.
{"formula": "Ca2I3Br", "space_group": "P-3m1", "property": "relaxed structure and formation energy", "method": {"name": "r²SCAN+rVV10", "program": "our DFT code", "known_error": "On layered crystals in our tests, it missed measured formation enthalpies by 0.08 eV per atom and volumes by 1.9% on average. Its competing phases and elements may have used any of our builds. Put on one zero, their energies agreed within 0.13 meV per atom in nine of ten, but about one magnetic run in fifty ended in another state."}, "notes": ["A learned potential took the relaxation's first steps, and DFT finished it. No distortion of lower symmetry was looked for, except any that an order of spins or orbitals brings, so the crystal may be unstable against one.", "The values with spin–orbit coupling rest on a further run, with no atom moved. All the others leave it out. In our tests on six compounds, our DFT code and VASP differed by 0.01 eV per atom on average in the coupling's effect on the formation energy.", "The hull is built from a list of measured and predicted phases of these elements, in the same method. Most of those were relaxed by a learned potential and then loosely by DFT, which in a few left the potential's cell as it was.", "A label such as Ca1 counts that element's sites, in the structure's order.", "The formation energy is relative to fcc Ca, solid I₂ and solid Br₂.", "Our list of phases has no other structure of this formula, so none was compared.", "The gap of a halide in r²SCAN+rVV10 is typically 25 to 35% too narrow, by our tests.", "With spin–orbit coupling a gap in r²SCAN+rVV10 is usually too narrow, so it needn't be nearer the real one than the gap without."], "structure": {"cell": {"a": 8.8, "c": 6.911}, "sites": [["Ca", "1a", 0, 0, 0], ["Ca", "3e", 0.5, 0, 0], ["I", "6i", 0.1666, 0.8334, 0.2616], ["Br", "2d", "1/3", "2/3", 0.7886]], "relaxed_in": "r²SCAN+rVV10", "before_relaxation": {"source": "a calculated one from the Alexandria database", "space_group": "P-3m1", "cell": {"a": 8.941, "c": 7.631}, "sites": [["Ca", "1a", 0, 0, 0], ["Ca", "3e", 0.5, 0, 0], ["I", "6i", 0.1659, 0.8341, 0.2378], ["Br", "2d", "1/3", "2/3", 0.8125]]}}, "values": {"formation_energy_eV_per_atom": -1.954, "energy_above_hull_meV_per_atom": 7, "cohesive_energy_eV_per_atom": 3.67, "band_gap_eV": 4.13, "gap_is_direct": true, "least_direct_gap_eV": 4.13, "density_g_per_cm3": 3.87, "volume_Å3_per_atom": 38.63, "magnetic_order": "none", "formation_energy_with_spin_orbit_eV_per_atom": -1.938, "band_gap_with_spin_orbit_eV": 3.86, "least_direct_gap_with_spin_orbit_eV": 3.86, "dimensions_of_bonding": 2, "is_polar": false, "nearest_neighbours_Å": {"Ca–Br": 2.93, "Ca–I": 3.12}, "neighbours": {"Ca1": "6 I at 3.12 Å [CaI₆ octahedron]", "Ca2": "2 Br at 2.93 Å and 4 I at 3.12 Å [CaBr₂I₄ octahedron, angles 86 to 94°]", "I": "3 Ca at 3.12 Å", "Br": "3 Ca at 2.93 Å"}, "lowest_mixture_of_other_formulas": [{"formula": "CaI2", "space_group": "P-3m1", "share_of_atoms": 0.75, "formation_energy_eV_per_atom": -1.849, "structure_is_from": "the Materials Project"}, {"formula": "CaBr2", "space_group": "R-3m", "share_of_atoms": 0.25, "formation_energy_eV_per_atom": -2.298, "structure_is_from": "Alexandria"}], "energy_above_that_mixture_meV_per_atom": 7}, "notes_on_the_results": {"notes": ["Through its 6 I, Ca1 shares edges with 6 Ca. Through its 4 I and 2 Br, Ca2 shares edges with 6 Ca.", "The strongest bonds, judged by their lengths, form layers, and the shortest contact between those is I–I at 4.16 Å.", "The CaBr₂ in the mixture lies 7 meV per atom below a measured form, which is in space group Pnnm (COD 4031227).", "No moments survive from a start with parallel spins.", "The band gap is direct, at Γ."]}, "run_times": {"relaxation_and_ground_state": ["The learned potential PET-MAD, first guess at the structure, which DFT may not use (12 atoms): 16 s on 4 vCPUs (AMD EPYC).", "Our DFT code, r²SCAN+rVV10 single point, 2 runs (12 atoms): 17 s (18 k-points) and 33 s (36 k-points, spin-polarised) on 4 vCPUs (Intel Xeon).", "Our DFT code, r²SCAN+rVV10 relaxation, 2 runs (12 atoms): 15 s (150 k-points, 2 steps) and 18 s (36 k-points, 6 steps) on 16 vCPUs (Intel Xeon).", "Our DFT code, r²SCAN+rVV10 single point with band energies (12 atoms, 36 k-points, bands at 50 k-points): 12 s on 16 vCPUs (Intel Xeon).", "Our DFT code, r²SCAN+rVV10 single point with band energies (12 atoms, 36 k-points, bands at 4 k-points): 21 s on 4 vCPUs (Intel Xeon).", "Our DFT code, r²SCAN+rVV10+SOC single point with band energies, 2 runs (12 atoms, 18 k-points): 24 s (with a search for the band edges over many further k-points) and 27 s (bands at 9 k-points) on 16 vCPUs (Intel Xeon).", "Together these used 31 vCPU-minutes."]}}